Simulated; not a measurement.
{"formula": "Bi2PdZrO6", "space_group": "C2", "property": "point defect", "of": {"defect": "Pd on Zr's site"}, "method": {"name": "r²SCAN supercell at one k-point, searched from several starting structures in PBEsol, corrected for its size, and set against HSE06's band edges", "program": "VASP 6.6.1, with our DFT code for the band edges and the permittivity, and pydefect 0.10.1 for the correction"}, "notes": ["Charges from 0 to −4 were calculated, in a supercell of 60 atoms whose images lie 10.0 Å apart. There, at one mean-value k-point, away from Γ, VASP relaxed 18 defect structures with PBEsol, and then, with r²SCAN, the best at each charge that the defect held. A relaxation stops, often at its first step in the second functional, once it is predicted to gain under 4 meV more in the first or 8 meV in the second, and that gain is counted. One that runs out of steps may have up to 50 meV left. The size correction (after Kumagai and Oba) uses a static permittivity of 28 to 106 by axis.", "The band edges are HSE06's, by our DFT code, 2.6 eV apart. Aligned by the mean electrostatic potential, HSE06's valence-band top lies 0.71 eV below r²SCAN's, and its conduction-band bottom 0.50 eV above r²SCAN's, whose gap is 1.41 eV with the supercell's settings. These values leave out spin–orbit coupling, which narrows the ground state's gap by 0.09 eV. Unless it is said below, a deep level stays put while those edges move, so its depth changes by that edge's shift.", "Each charge's spin was chosen at a k-point that splits degenerate levels, and in PBEsol unless another came close there, so a higher one may be the true one. Only the nearest neighbours are listed, so longer bonds may be left out.", "The remaining notes are on the crystal's structure and ground state.", "In our tests on compounds of Rh, Ir, Pd, Pt or Au with oxygen or a halogen, the gap in r²SCAN was typically 30 to 50% narrower than HSE06's, which may itself be too wide."], "caution": "Some of these results are doubtful; see the notes after them.", "structure": {"cell": {"a": 10.788, "b": 5.558, "c": 5.013, "beta": 109.64}, "sites": [["Bi", "4c", 0.2418, 0, 0.7317], ["Pd", "2a", 0, 0.9525, 0], ["Zr", "2b", 0, 0.4407, 0.5], ["O", "4c", 0.0864, 0.6979, 0.3004], ["O", "4c", 0.0894, 0.1953, 0.3003], ["O", "4c", 0.181, 0.3901, 0.813]], "relaxed_in": "r²SCAN", "starting_structure": "a calculated one from the Alexandria database"}, "values": {"stable_charges": null, "transition_levels": null, "formation_energy_with_fermi_level_at_valence_band_top_eV": null, "formation_energy_with_fermi_level_in_mid_gap_eV": null}, "ground_state": {"method": "r²SCAN", "program": "our DFT code", "energy_above_hull_meV_per_atom": 109, "magnetic_order": "none"}, "notes_on_the_results": {"notes": ["The defect's levels aren't settled, since at a charge of −4 the whole cell rearranged. Started from the same rearrangement, the perfect supercell gains nothing that matters in PBEsol, so the rearrangement is the defect's own, and reaches too far for this cell.", "The study goes on without counting those runs of the defect, so none of the numbers below is settled. As the Fermi level rises through the gap, the defect's charge goes from 0 to −1, then −2, then −3. (0/−1) lies 1.52 eV above the valence-band top and 1.10 eV below the conduction-band bottom. (−1/−2) lies 1.71 eV above the valence-band top and 0.90 eV below the conduction-band bottom. (−2/−3) lies 2.05 eV above the valence-band top and 0.57 eV below the conduction-band bottom. But one of the defect's orbitals is on the border between those that move with their band edge and those that don't, which leaves its level (−2/−3) unsettled.", "At a charge of −2, with two unpaired electrons and 64% of the atoms' spin on one Pd, it has 6 O at 2.20 Å, where Zr had 6 O at 2.07 to 2.13 Å. At a charge of −3, with three unpaired electrons and 66% of the atoms' spin on two Pd, it has 6 O at 2.20 to 2.24 Å, where Zr had 6 O at 2.07 to 2.13 Å. At a charge of −1, with one unpaired electron and 52% of the atoms' spin on one Pd, it has 6 O at 2.01 to 2.18 Å, where Zr had 6 O at 2.07 to 2.13 Å. At a charge of 0, it has 6 O at 2.02 to 2.07 Å, where Zr had 6 O at 2.07 to 2.13 Å.", "Formation energy, not settled: 0.03 eV with the Fermi level in mid-gap (0.03 eV at the valence-band top and −2.54 eV at the conduction-band bottom), under the conditions of growth that favour the defect most, with chemical potentials, counted from the elements at 0 K, of −0.07 eV for Pd and −9.03 eV for Zr, in equilibrium with O₂ gas at 1000 K and 1 bar, solid ZrO₂ from the Materials Project and solid PdO from the Materials Project. Under the conditions that favour it least, it costs 0.29 eV more. Where the energy is below zero, the defect would form until it had moved the Fermi level. These energies put the crystal 109 meV per atom above its competing phases of other formulas, so it is taken as level with them, which narrows the chemical potentials' range or fixes them.", "At a charge of −1 the defect can capture a hole from the valence-band top, which frees 1.52 eV. Its luminescence isn't settled, since its levels aren't, so these numbers are only for information. The atoms then move, by 2.4 amu^½ Å in mass-weighted distance, and give 0.53 eV to phonons, so the emission peaks at 0.99 eV. Of that relaxation, 0.21 eV is the correction for the cell's size, mostly for the ions' polarisation beyond it. The motion and its forces are only those within the cell. By the forces that set off that motion, the phonons' mean energy is 40 meV, and so the Huang–Rhys factor is 13. That makes the band 0.34 eV wide at half its height in the cold, and 0.42 eV at 300 K. The two states' parabolas cross 0.46 eV up, which is the classical barrier to capture without light. Any error in HSE06's gap passes into these energies.", "At a charge of −4 at least one starting structure didn't settle, or rearranged the whole cell, and is left out. Where Pd has a partly filled d or f shell, its levels are less sure, since r²SCAN misplaces such a shell. This method has missed carriers that trap themselves on low-spin Co in its oxides, so it may miss one on Pd here, and a level near a band edge may in truth be deeper. No run was made at a positive charge, since the search stops where PBEsol shows no level of the defect's own for more holes, so such a state isn't ruled out. Not every starting structure settled in the search for a distortion that traps a hole at a charge of −4, so a lower state at a charge of −3 may have been missed.", "These further numbers aren't settled. Another state at a charge of −4 isn't counted, since the whole cell rearranged. If it is counted, then by r²SCAN's own states, at 0, −1, −2, −3 and −4, (−2/−4) lies 0.73 eV below the conduction-band bottom."], "on_the_method": {"known_error": "This sort of defect wasn't checked systematically, but donors' levels deeper than 0.1 eV were 0.4 eV from measured ones on average, and anion vacancies' 0.6 eV; formation energies were 0.5 eV off for Schottky and Frenkel pairs, nearly all in halides, and a like calculation of neutral oxygen vacancies was 0.8 eV off."}}, "run_times": {"this_property": ["Our DFT code, r²SCAN single point (10 atoms, 72 k-points): 8 s on 4 vCPUs (Intel Xeon).", "Our DFT code, HSE06 single point with band energies (10 atoms, 135 k-points, bands at 6 k-points): 1.9 min on 16 vCPUs (AMD EPYC).", "Our DFT code, r²SCAN single point with band energies (10 atoms, 135 k-points, bands at 4 k-points): 17 s on 4 vCPUs (Intel Xeon).", "Our DFT code, r²SCAN DFPT Γ-point phonons, permittivity and Born charges with their ground state (10 atoms, 120 k-points, further k-points of its own for the field's response): 79 s on 16 vCPUs (AMD EPYC).", "Our DFT code, r²SCAN DFPT Γ-point phonons with their ground state (10 atoms, 480 k-points): 2.1 min on 16 vCPUs (Intel Xeon).", "pydefect, finite-size charge corrections, 23 runs: 2 to 4 s each on 4 vCPUs, summing to 67 s.", "Its runs, timed or not, include those on the perfect crystal, and any on an element, but not those behind its hull of competing phases."]}}